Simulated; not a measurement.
{"formula": "Ta2NiS5", "space_group": "Cmcm", "property": "a calculation that gave no result", "of": "the paramagnet's gap, local moment and mass enhancement, from its frontier d bands alone", "method": {"name": "DMFT on the frontier bands, starting from the crystal as relaxed in r²SCAN+rVV10", "program": "Quantum ESPRESSO 7.5", "settings": {"bands": "r2scan", "kelvin": 600}, "in_general": "Dynamical mean-field theory, by quantum Monte Carlo without magnetic order, on only the r²SCAN d bands at the Fermi level, which must stand apart. U and J come from the constrained RPA, raised by 15% (PBEsol's by 30%) where only some d orbitals count. Only density–density terms are kept. Correlations between atoms, spin–orbit coupling and other bands, which may narrow a gap, are left out. Quantum ESPRESSO gives the bands, our DFT code U and J, w2dynamics the impurity's solution, and TRIQS the lattice sums. Our own scripts choose the bands, run the loop, fit the self-energy, and derive gaps, masses and γ."}, "notes": ["Its times may leave out other runs that it had begun."], "structure": {"cell": {"a": 3.415, "b": 12.221, "c": 15.107}, "sites": [["Ni", "4c", 0, 0.2003, 0.25], ["Ta", "8f", 0, 0.2777, 0.6092], ["S", "4c", 0, 0.8196, 0.25], ["S", "8f", 0, 0.0862, 0.1368], ["S", "8f", 0, 0.3512, 0.0493]], "relaxed_in": "r²SCAN+rVV10", "starting_structure": "a calculated one from the Materials Project"}, "notes_on_the_results": {"notes": ["In r²SCAN without spin, more than one kind of site has d states on both sides of the Fermi level (Ni and Ta), and this method takes only one."]}, "run_times": {"this_calculation": ["Quantum ESPRESSO, r²SCAN ground state and orbital-projected bands (16 atoms): 34 min on 16 vCPUs (AMD EPYC)."]}}